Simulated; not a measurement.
{"formula": "La6Rh2In", "space_group": "C2/m", "property": "Bader charges", "method": {"name": "r²SCAN, with Bader's analysis of the density", "program": "our DFT code", "known_error": "In our tests on over 100 crystals, our DFT code's and VASP's mean charges of an element differed by 0.01 e in the median, and by about 0.3 e at most, in perchlorates, where our DFT code's match a calculation with all the electrons."}, "notes": ["Sites are numbered by element in the order of the structure's list, and are given only where an element's atoms differ by 0.05 e or more.", "A Bader charge is not an oxidation state: in a salt it's usually smaller, and in an alloy it also counts how the atoms share the space.", "Our own script averages the atoms' charges, and gives any maximum of the density on a bond between two like atoms of a non-metal or metalloid to those atoms.", "Electrons between the atoms, as in an electride, count as an atom's unless the density has a maximum there."], "structure": {"cell": {"a": 11.089, "b": 5.153, "c": 9.409, "beta": 96.36}, "sites": [["La", "4i", 0.0856, 0, 0.3616], ["La", "4i", 0.3012, 0, 0.8887], ["La", "4i", 0.3937, 0, 0.3288], ["Rh", "4i", 0.2583, 0, 0.6177], ["In", "2a", 0, 0, 0]], "relaxed_in": "r²SCAN", "starting_structure": "a calculated one from the Alexandria database"}, "values": {"mean_charges_e": {"La": 0.85, "Rh": -1.65, "In": -1.8}, "charges_of_unlike_sites_e": {"La1": 0.79, "La2": 0.93, "La3": 0.84}, "mean_basin_volumes_Å3": {"La": 27.7, "Rh": 27.4, "In": 46.3}}, "ground_state": {"method": "r²SCAN", "program": "our DFT code", "energy_above_hull_meV_per_atom": 60, "magnetic_order": "none"}, "run_times": {"this_property": ["Our DFT code, r²SCAN single point with Bader charges (9 atoms, 360 k-points): 23 s on 16 vCPUs (AMD EPYC)."]}}